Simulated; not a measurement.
{"formula": "CrFe3Ir4", "space_group": "I4/mmm", "property": "magnetic moments under pressure", "method": {"name": "r²SCAN, from cells of slightly less and more volume with the shape and atoms relaxed, at 0 K", "program": "dft", "known_error": "In our tests of r²SCAN on three strongly magnetic metals, the net moment's fall with pressure was within 12% of the measured one in two of them, but three times too small in YFe₂, and in 29 crystals whose d ln m/d ln V was 1 or more, another meta-GGA found no magnetic order in half, and typically differed by a factor of two in the rest."}, "notes": ["The values leave out spin–orbit coupling.", "The remaining notes are on the crystal's structure and ground state.", "r²SCAN puts the magnetic metals Cr, Fe and Co too low in energy beside many of their compounds, so one that has been made can seem unstable, most of all where that element is among its competing phases.", "r²SCAN can give a metal moments that are too large, or that the real one lacks, and can choose the wrong order."], "caution": "The crystal's structure or ground state is in some doubt; see the notes after the results.", "structure": {"cell": {"a": 3.899, "c": 14.044}, "sites": [["Cr", "2a", 0, 0, 0], ["Fe", "2b", 0, 0, 0.5], ["Fe", "4e", 0, 0, 0.2515], ["Ir", "8g", 0, 0.5, 0.1266]], "relaxed_in": "r²SCAN", "starting_structure": "a calculated one from the Alexandria database"}, "values": {"log_moment_slope_with_log_volume": 1.19, "hydrostatic_bulk_modulus_GPa": 238}, "ground_state": {"method": "r²SCAN", "program": "dft", "energy_above_hull_meV_per_atom": 32, "magnetic_order": "ferrimagnetic"}, "notes_on_the_results": {"notes": ["With 2% less and more volume (steps of 0.02 in ln V), and the shape and atoms relaxed, in the same magnetic order, the pressure changes by +4.96 and −4.55 GPa, which is a bulk modulus of 238 GPa. Each 1% of volume changes a by 0.39% and c by 0.23%.", "The integral of the spin density's size, which is 1.68 μB per atom, changes by −2.45% when squeezed and by +2.32% when stretched, so d ln m/d ln V is 1.19. The net moment changes by −0.061 and +0.049 μB per formula unit.", "The remaining notes are on the crystal's structure and ground state.", "In its magnetic order, a distortion shifts atoms by up to 0.04 Å, which is averaged out in the structure that is given."]}, "run_times": {"this_property": ["r²SCAN relaxation in a fixed cell, 7 runs (8 atoms, 800 k-points, spin-polarised): from 16 s (1 step) to 32 s (4 steps) on 16 vCPUs (AMD EPYC), summing to 2.6 min."]}}